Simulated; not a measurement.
{"formula": "LaVI5O16", "space_group": "P2_1/c", "property": "the gap and the moments in a hybrid functional", "method": {"name": "a hybrid functional, starting from the crystal as relaxed in r²SCAN", "program": "dft", "settings": {"hybrid": "r2SCAN0"}, "run_in": "r²SCAN0", "as_run": ["The DFT code calculated the crystal as relaxed in r²SCAN, with no atom moved and in its magnetic order, in r²SCAN0, which has 25% exact exchange at every range, with the rest of exchange and correlation from r²SCAN."], "in_general": "Bands and any moments are made self-consistent in the hybrid from the ground state's magnetic order, with atoms held and without spin–orbit coupling. The less a crystal screens, the more exact exchange it needs. In our tests against 125 nonmagnetic solids' measured gaps, HSE06 was mostly nearer where PBE0 gave under 5 eV, which averaged 0.5 too wide. PBE0 was nearer above. Beyond 6.5 eV both fell short. The DFT code gives the levels and the moments, and our own scripts find the band edges among them."}, "notes": ["The DFT code calculated the crystal as relaxed in r²SCAN, with no atom moved and in its magnetic order, in r²SCAN0, which has 25% exact exchange at every range, with the rest of exchange and correlation from r²SCAN."], "structure": {"cell": {"a": 7.521, "b": 18.117, "c": 12.679, "beta": 124.25}, "sites": [["La", "4e", 0.0128, 0.2343, 0.2591], ["V", "4e", 0.4965, 0.5009, 0.7688], ["I", "4e", 0.0238, 0.5052, 0.2424], ["I", "4e", 0.1272, 0.6296, 0.5519], ["I", "4e", 0.3176, 0.3254, 0.1004], ["I", "4e", 0.345, 0.6634, 0.0675], ["I", "4e", 0.4631, 0.1235, 0.065], ["O", "4e", 0.0004, 0.0945, 0.2038], ["O", "4e", 0.0511, 0.1763, 0.4525], ["O", "4e", 0.1004, 0.0511, 0.8786], ["O", "4e", 0.1752, 0.6598, 0.8957], ["O", "4e", 0.2044, 0.6977, 0.4786], ["O", "4e", 0.2142, 0.6819, 0.6938], ["O", "4e", 0.2544, 0.194, 0.978], ["O", "4e", 0.2685, 0.2204, 0.7082], ["O", "4e", 0.2876, 0.0774, 0.6296], ["O", "4e", 0.3082, 0.5227, 0.2967], ["O", "4e", 0.319, 0.5639, 0.0853], ["O", "4e", 0.3134, 0.5158, 0.7976], ["O", "4e", 0.3525, 0.0879, 0.1526], ["O", "4e", 0.347, 0.686, 0.3112], ["O", "4e", 0.3636, 0.5709, 0.6148], ["O", "4e", 0.3943, 0.1673, 0.41]], "relaxed_in": "r²SCAN", "starting_structure": "a measured one from the Crystallography Open Database"}, "values": {"band_gap_by_r²SCAN0_in_eV": 4.86}, "notes_on_the_results": {"notes": ["Band gap (r²SCAN0): 4.86 eV, indirect, from the zone-boundary point k = (0.5, 0, −0.5) to the zone-boundary point k = (0.5, 0, 0). At their nearest, the two edges' k-points lie 0.30 Å⁻¹ apart. Both edges belong to the majority spin. The least direct gap within one spin is 4.90 eV, at the zone-boundary point k = (0.5, 0, 0). r²SCAN's own gap is 1.56 eV, and its least direct gap within one spin is 1.57 eV. Here k is in the reciprocal axes of the conventional cell.", "Moments in r²SCAN0: V 0.75 (0.70 before) μB, with a net moment of 1.00 μB per formula unit."]}, "run_times": {"this_calculation": ["r²SCAN0 single point with band energies (92 atoms, 4 k-points, bands at 1 k-point, spin-polarised): 6.5 min on 32 vCPUs (Intel Xeon)."]}}